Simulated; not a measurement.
{"formula": "Ca2La2MgTi3O12", "space_group": "P2_1/c", "property": "spin–orbit splittings at the band edges", "method": {"name": "r²SCAN with spin–orbit coupling", "program": "dft", "known_error": "In our tests on 11 semiconductors with no atom heavier than tellurium, r²SCAN's split-off energies were typically 5% under the measured ones (in Carrier and Wei, arXiv:cond-mat/0403409), while its gaps are usually too narrow, and its spin splittings have had only one test against measurement (Sakano et al., arXiv:1205.3005)."}, "notes": ["The bands, and so the gap, were made self-consistent with spin–orbit coupling, with no atom moved.", "The crystal has an inversion, which with time reversal keeps every level twofold, so no band's spins are split.", "The remaining notes are on the crystal's structure and ground state.", "The gap in r²SCAN is typically 20 to 30% too narrow, by our tests."], "structure": {"cell": {"a": 15.545, "b": 5.456, "c": 5.51, "beta": 90.12}, "sites": [["Ca", "4e", 0.379, 0.007, 0.5423], ["La", "4e", 0.1189, 0.5097, 0.9731], ["Mg", "2a", 0, 0, 0], ["Ti", "2b", 0.5, 0, 0], ["Ti", "4e", 0.2565, 0.0019, 1.0089], ["O", "4e", 0.0172, 0.7063, 0.2061], ["O", "4e", 0.1357, 0.0672, 0.0083], ["O", "4e", 0.2364, 0.718, 0.2147], ["O", "4e", 0.2768, 0.215, 0.2823], ["O", "4e", 0.3786, 0.5797, 0.4787], ["O", "4e", 0.4799, 0.2124, 0.2876]], "relaxed_in": "r²SCAN", "starting_structure": "a calculated one from the Alexandria database"}, "values": {"r²SCAN_gap_without_the_coupling_eV": 2.4, "r²SCAN_gap_with_the_coupling_eV": 2.39, "valence_top_at": "Γ", "conduction_bottom_at": "Γ", "valence_spin_splitting_meV": 0, "valence_spin_splitting_coefficient_α_eV_Å": 0, "conduction_spin_splitting_meV": 0, "conduction_spin_splitting_coefficient_α_eV_Å": 0}, "ground_state": {"method": "r²SCAN", "program": "dft", "energy_above_hull_meV_per_atom": 23, "magnetic_order": "none"}, "notes_on_the_results": {"notes": ["Without the coupling, neither edge is a threefold level that lies clear of the other bands, so no split-off energy is given.", "The remaining notes are on the crystal's structure and ground state.", "Another structure of this formula, one from the Materials Project in space group P1, lies 9 meV per atom below the crystal."]}, "run_times": {"this_property": ["r²SCAN+SOC single point with band energies (40 atoms, 18 k-points, with a search for the band edges over many further k-points): 37 s on 16 vCPUs (AMD EPYC)."]}}